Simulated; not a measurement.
{"formula": "LaAu5Ga2", "space_group": "Immm", "property": "electric field gradients and quadrupole couplings", "method": {"name": "r²SCAN", "program": "dft", "known_error": "These runs use's own PAW data, which differ from the ground state's."}, "notes": ["The gradients are for atoms at rest. Vzz is the tensor's principal value of largest size. A coupling is the size of eQVzz/h, for the isotope's tabulated quadrupole moment Q (Stone, IAEA, INDC(NDS)-0833, 2021). A site's number counts its element's sites in the structure's order.", "Spin–orbit coupling is left out, which can move the gradients at and beside Au. In our tests it moved some heavy elements' by next to nothing, and Bi's in Bi₂Se₃ by over half."], "caution": "Some of these results are doubtful; see the notes after them.", "values": {"sites": {"La": {"Vzz_1e21_V_per_m2": 8.44, "asymmetry": 0.9, "isotope": "139La", "quadrupole_coupling_size_MHz": 42.0, "highest_NQR_line_MHz": 8.23}, "Au1": {"Vzz_1e21_V_per_m2": 15.4, "asymmetry": 0.69, "Vzz_axis": "along b", "isotope": "197Au", "quadrupole_coupling_size_MHz": 204, "highest_NQR_line_MHz": 110}, "Au2": {"Vzz_1e21_V_per_m2": -15.8, "asymmetry": 0.4, "Vzz_axis": "along b", "isotope": "197Au", "quadrupole_coupling_size_MHz": 209, "highest_NQR_line_MHz": 107}, "Ga": {"Vzz_1e21_V_per_m2": 7.03, "asymmetry": 0.38, "isotope": "69Ga", "quadrupole_coupling_size_MHz": 29.1, "highest_NQR_line_MHz": 14.9}}}, "structure": {"cell": {"a": 4.221, "b": 7.225, "c": 10.534}, "sites": [["La", "2a", 0, 0, 0], ["Au", "2d", 0.5, 0, 0.5], ["Au", "8l", 0, 0.1998, 0.3627], ["Ga", "4j", 0.5, 0, 0.2545]], "relaxed_in": "r²SCAN", "starting_structure": "a calculated one from the Alexandria database"}, "ground_state": {"method": "r²SCAN", "program": "dft", "energy_above_hull_meV_per_atom": 28, "magnetic_order": "none"}, "notes_on_the_results": {"notes": ["By Löwdin's projections in the DFT code, Au1's d orbitals hold 9.68 electrons, and dxy + dx²−y² − (dxz + dyz)/2 − dz² is −0.05, with z along the axis of Vzz; Au2's d orbitals hold 9.65 electrons, and dxy + dx²−y² − (dxz + dyz)/2 − dz² is +0.05, with z along the axis of Vzz. These counts move charge from anions to cations, so they compare only between sites with like neighbours, and to about 0.03 electron. A positive imbalance makes Vzz more positive, but uneven p orbitals, which aren't counted, often outweigh it.", "The gradient at Au1 and Au2 is less sure than the known error says. Those of linear gold(I) were 11 to 38% too small, and those of square-planar gold(III) up to 1.9 mm/s off, most of all where the measured one is near zero.", "At La and Ga, a coarser mesh of k-points may change the gradient by up to a quarter, or by 0.04 × 10²¹ V/m² where it is small.", "Where the asymmetry is near 1, Vzz's sign and axis say little."]}, "run_times": {"this_property": ["r²SCAN single point with electric field gradients (8 atoms, 2,400 k-points): 2.8 min on 4 vCPUs (Intel Xeon).", "r²SCAN single point with electric field gradients on a coarser k-mesh as a check (8 atoms, 1,215 k-points): 66 s on 4 vCPUs (Intel Xeon).", "r²SCAN single point (8 atoms, 576 k-points): 30 s on 4 vCPUs (AMD EPYC).", "Together these used 18 vCPU-minutes."]}}